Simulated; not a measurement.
{"material": "Ga(010) on TaB(101) (CrB structure)", "family": "metal films on borides", "design": {"metal": "Ga(010)", "substrate": "TaB(101)"}, "interface": "Ga(010) on TaB(101) (CrB structure)", "metal_structure": "α-gallium", "model": "A clean film on a clean face, at 0 K. It is strained to a common cell with at least six of its atoms to a layer, and never to a smaller one or a multiple of that, even where the two lattices match, so it usually meets the face at many different sites. The work of adhesion is the work to part them, or twice the metal's surface energy if that is less. The contact angle follows from it by the Young–Dupré equation.", "method": "r²SCAN+rVV10 with PAW at 450 eV, in the DFT code. The learned potential PET-MAD searched for the face's reconstruction and the film's placing, and DFT relaxed the lowest that it found, with the ceramic's lower half held and the film's outer layers rigid. There is no dipole correction. Each material's crystal and surface energy, and an insulator's band edges, were calculated once beforehand, and aren't among this design's timed runs.", "check_against_measurements": {"summary": "The work of adhesion was compared with published wetting, mostly read at second hand (Samsonov 1973, Passerone 2006 and 2007, and others). Nearly all is of liquid drops, whose works were divided by 0.78, the median ratio of the liquids' measured tensions to the calculated surface energies. On 18 pairs, changes were 1.21 J/m² off, against 1.36 for predicting none. All 18 were calculated to wet fully, though 13 were measured at over 90°, perhaps on oxidised faces. Each value is then twice the metal's surface energy, whatever the substrate. With one disputed pair, Cu on TiB₂, the method is no better than predicting no change. The height is unchecked. Those pairs are all on TiB₂, ZrB₂ and HfB₂, so the other borides are unchecked, as are films of Sb, Bi and compounds.", "properties": {"work of adhesion": {"bar": "missed, with an error in a change of 1.21 J/m² where at most 0.45 was allowed, and 55% of signs right where 80% were needed", "least_change_taken_as_resolved": "1.3 J/m²"}}}, "warnings": ["To fit the cell, the film is strained by over 7% in one direction, far more than a thick film would hold. The work to part is that strained film's, while the metal's surface energy, which sets the contact angle and caps the work of adhesion, is the unstrained one."], "caution": "Some of these results are doubtful; see the notes after them.", "work_of_adhesion_J_per_m2": 2.64, "work_to_part_J_per_m2": 2.93, "work_to_part_before_sides_relax_J_per_m2": 3.51, "work_to_part_by_PET_MAD_J_per_m2": 2.91, "given_back_as_sides_relax_J_per_m2": {"film": 0.38, "ceramic": 0.21}, "contact_angle_degrees": 0, "metal_surface_energy_J_per_m2": 1.32, "ceramic_surface_energy_mean_of_both_faces_J_per_m2": 3.74, "first_layer_above_highest_ceramic_atom_angstrom": 1.46, "first_layer_to_nearest_ceramic_atom": {"Ga–Ta": {"least_angstrom": 2.65, "mean_angstrom": 2.79, "film_atoms": 12, "film_atoms_near_the_least": 12, "near_means_within_angstrom": 0.35}, "Ga–B": {"least_angstrom": 2.1, "mean_angstrom": 2.27, "film_atoms": 12, "film_atoms_near_the_least": 9, "near_means_within_angstrom": 0.35}}, "in_the_top_angstrom_of_a_cell_of_the_bare_face": "4 B and 2 Ta", "area_angstrom2": 118.1, "film_principal_strains": [0.0822, -0.0921], "angle_as_laid_between_film_shortest_in_plane_bond_and_face_shortest_repeat_degrees": 49.1, "k_mesh": [6, 1, 1], "crystals": ["TaB is indexed in Cmcm, with a = 3.272 Å, b = 8.666 Å, c = 3.150 Å, as DFT relaxed it. It started from the Crystallography Open Database's entry 2310099, which PET-MAD relaxed first.", "Ga is indexed in Cmce, with a = 4.461 Å, b = 7.564 Å, c = 4.491 Å, as DFT relaxed it."], "structure_relaxed_by_PET_MAD": {"cell_angstrom": [[4.542, 0.0, 0.0], [0.0, 25.999, 0.0], [0.0, 0.0, 29.735]], "elements": ["Ta", "Ta", "Ta", "Ta", "Ta", "Ta", "B", "B", "B", "B", "B", "B", "Ta", "Ta", "Ta", "Ta", "Ta", "Ta", "B", "B", "B", "B", "B", "B", "Ta", "Ta", "Ta", "B", "B", "B", "Ta", "Ta", "Ta", "B", "B", "B", "Ta", "Ta", "Ta", "Ta", "Ta", "Ta", "B", "B", "B", "B", "B", "B", "Ta", "Ta", "Ta", "Ta", "Ta", "Ta", "B", "B", "B", "B", "B", "B", "Ta", "Ta", "Ta", "Ta", "Ta", "Ta", "B", "B", "B", "B", "B", "B", "Ta", "Ta", "Ta", "Ta", "Ta", "Ta", "B", "B", "B", "B", "B", "B", "Ta", "Ta", "Ta", "Ta", "Ta", "Ta", "B", "B", "B", "B", "B", "B", "Ga", "Ga", "Ga", "Ga", "Ga", "Ga", "Ga", "Ga", "Ga", "Ga", "Ga", "Ga", "Ga", "Ga", "Ga", "Ga", "Ga", "Ga", "Ga", "Ga", "Ga", "Ga", "Ga", "Ga", "Ga", "Ga", "Ga", "Ga", "Ga", "Ga", "Ga", "Ga", "Ga", "Ga", "Ga", "Ga", "Ga", "Ga", "Ga", "Ga", "Ga", "Ga", "Ga", "Ga", "Ga", "Ga", "Ga", "Ga", "Ga", "Ga", "Ga", "Ga", "Ga", "Ga", "Ga", "Ga", "Ga", "Ga", "Ga", "Ga", "Ga", "Ga", "Ga", "Ga", "Ga", "Ga", "Ga", "Ga", "Ga", "Ga", "Ga", "Ga"], "positions_angstrom": [[0.65, 5.607, 5.518], [0.65, 14.273, 5.518], [0.65, 22.939, 5.518], [2.921, 7.39, 5.521], [2.921, 16.056, 5.521], [2.921, 24.722, 5.521], [0.67, 8.063, 5.5], [0.67, 16.729, 5.5], [0.67, 25.395, 5.5], [2.941, 4.934, 5.5], [2.941, 13.6, 5.5], [2.941, 22.266, 5.5], [1.836, 1.223, 6.586], [1.836, 9.889, 6.586], [1.836, 18.556, 6.586], [4.107, 3.11, 6.587], [4.107, 11.776, 6.587], [4.107, 20.442, 6.587], [1.848, 3.743, 6.371], [1.848, 12.409, 6.371], [1.848, 21.076, 6.371], [4.12, 0.589, 6.371], [4.12, 9.255, 6.371], [4.12, 17.921, 6.371], [0.726, 7.393, 7.738], [0.726, 16.059, 7.738], [0.726, 24.726, 7.738], [0.72, 4.866, 7.72], [0.72, 13.532, 7.72], [0.72, 22.198, 7.72], [2.997, 5.606, 7.738], [2.997, 14.272, 7.738], [2.997, 22.938, 7.738], [2.991, 8.133, 7.721], [2.991, 16.799, 7.721], [2.991, 25.466, 7.721], [4.168, 1.262, 8.835], [4.168, 9.928, 8.835], [4.168, 18.594, 8.835], [1.897, 3.072, 8.835], [1.897, 11.738, 8.835], [1.897, 20.404, 8.835], [4.168, 3.812, 8.835], [4.168, 12.478, 8.835], [4.168, 21.144, 8.835], [1.897, 0.522, 8.835], [1.897, 9.188, 8.835], [1.897, 17.854, 8.835], [0.779, 5.591, 10.01], [0.792, 14.26, 10.008], [0.786, 22.919, 10.013], [3.058, 7.408, 10.012], [3.069, 16.085, 10.016], [3.054, 24.741, 10.014], [0.787, 8.137, 10.013], [0.798, 16.814, 10.011], [0.781, 25.469, 10.013], [3.05, 4.862, 10.013], [3.064, 13.525, 10.001], [3.059, 22.188, 10.01], [1.948, 1.276, 11.088], [1.966, 9.944, 11.086], [1.975, 18.614, 11.107], [4.217, 3.056, 11.101], [4.239, 11.719, 11.077], [4.24, 20.382, 11.093], [1.952, 3.796, 11.119], [1.974, 12.467, 11.108], [1.972, 21.12, 11.122], [4.227, 0.537, 11.125], [4.244, 9.206, 11.124], [4.257, 17.872, 11.132], [3.106, 5.576, 12.303], [3.132, 14.251, 12.269], [3.109, 22.903, 12.282], [0.849, 7.419, 12.297], [0.873, 16.091, 12.294], [0.833, 24.747, 12.295], [3.133, 8.182, 12.254], [3.147, 16.849, 12.284], [3.112, 25.502, 12.273], [0.834, 4.828, 12.262], [0.851, 13.495, 12.272], [0.854, 22.152, 12.26], [4.285, 1.24, 13.426], [4.309, 9.924, 13.42], [4.346, 18.566, 13.461], [1.99, 3.072, 13.406], [2.044, 11.749, 13.368], [2.044, 20.425, 13.432], [4.29, 3.701, 13.298], [4.323, 12.391, 13.241], [4.327, 21.039, 13.256], [2.024, 0.607, 13.253], [2.054, 9.269, 13.263], [2.095, 17.954, 13.29], [6.648, 0.873, 15.382], [5.654, 5.55, 14.398], [6.455, 9.852, 15.399], [1.565, 14.326, 14.428], [6.889, 18.01, 15.447], [5.794, 23.013, 14.423], [8.292, 3.397, 15.44], [7.92, 7.399, 14.368], [4.51, 12.116, 15.401], [3.809, 15.918, 14.448], [4.368, 20.962, 15.378], [8.103, 24.686, 14.446], [4.36, 0.736, 16.66], [8.756, 5.477, 16.981], [9.056, 8.574, 16.522], [4.805, 14.408, 16.617], [4.711, 18.639, 16.54], [3.148, 23.131, 16.56], [5.929, 3.074, 16.581], [6.46, 6.814, 16.622], [7.925, 10.704, 17.243], [7.121, 15.751, 16.851], [6.67, 20.618, 16.64], [5.397, 24.341, 16.992], [5.978, 3.402, 19.028], [5.22, 7.735, 19.028], [4.464, 12.068, 19.028], [3.706, 16.402, 19.028], [7.492, 20.735, 19.028], [6.735, 25.068, 19.028], [7.855, 1.236, 19.028], [7.098, 5.569, 19.028], [6.341, 9.902, 19.028], [5.584, 14.235, 19.028], [4.827, 18.568, 19.028], [4.07, 22.901, 19.028], [3.706, 3.402, 20.453], [7.492, 7.735, 20.453], [6.735, 12.068, 20.453], [5.978, 16.402, 20.453], [5.22, 20.735, 20.453], [4.464, 25.068, 20.453], [5.584, 1.236, 20.453], [4.827, 5.569, 20.453], [4.07, 9.902, 20.453], [7.855, 14.235, 20.453], [7.098, 18.568, 20.453], [6.341, 22.901, 20.453], [6.356, 1.236, 22.81], [5.599, 5.569, 22.81], [4.842, 9.902, 22.81], [4.085, 14.235, 22.81], [7.87, 18.568, 22.81], [7.113, 22.901, 22.81], [7.476, 3.402, 22.81], [6.719, 7.735, 22.81], [5.962, 12.068, 22.81], [5.205, 16.402, 22.81], [4.448, 20.735, 22.81], [8.233, 25.068, 22.81], [4.085, 1.236, 24.235], [7.87, 5.569, 24.235], [7.113, 9.902, 24.235], [6.356, 14.235, 24.235], [5.599, 18.568, 24.235], [4.842, 22.901, 24.235], [5.205, 3.402, 24.235], [4.448, 7.735, 24.235], [8.233, 12.068, 24.235], [7.476, 16.402, 24.235], [6.719, 20.735, 24.235], [5.962, 25.068, 24.235]]}, "structure_relaxed_by_DFT": {"cell_angstrom": [[4.542, 0.0, 0.0], [0.0, 25.999, 0.0], [0.0, 0.0, 29.735]], "elements": ["Ta", "Ta", "Ta", "Ta", "Ta", "Ta", "B", "B", "B", "B", "B", "B", "Ta", "Ta", "Ta", "Ta", "Ta", "Ta", "B", "B", "B", "B", "B", "B", "Ta", "Ta", "Ta", "B", "B", "B", "Ta", "Ta", "Ta", "B", "B", "B", "Ta", "Ta", "Ta", "Ta", "Ta", "Ta", "B", "B", "B", "B", "B", "B", "Ta", "Ta", "Ta", "Ta", "Ta", "Ta", "B", "B", "B", "B", "B", "B", "Ta", "Ta", "Ta", "Ta", "Ta", "Ta", "B", "B", "B", "B", "B", "B", "Ta", "Ta", "Ta", "Ta", "Ta", "Ta", "B", "B", "B", "B", "B", "B", "Ta", "Ta", "Ta", "Ta", "Ta", "Ta", "B", "B", "B", "B", "B", "B", "Ga", "Ga", "Ga", "Ga", "Ga", "Ga", "Ga", "Ga", "Ga", "Ga", "Ga", "Ga", "Ga", "Ga", "Ga", "Ga", "Ga", "Ga", "Ga", "Ga", "Ga", "Ga", "Ga", "Ga", "Ga", "Ga", "Ga", "Ga", "Ga", "Ga", "Ga", "Ga", "Ga", "Ga", "Ga", "Ga", "Ga", "Ga", "Ga", "Ga", "Ga", "Ga", "Ga", "Ga", "Ga", "Ga", "Ga", "Ga", "Ga", "Ga", "Ga", "Ga", "Ga", "Ga", "Ga", "Ga", "Ga", "Ga", "Ga", "Ga", "Ga", "Ga", "Ga", "Ga", "Ga", "Ga", "Ga", "Ga", "Ga", "Ga", "Ga", "Ga"], "positions_angstrom": [[0.65, 5.607, 5.518], [0.65, 14.273, 5.518], [0.65, 22.939, 5.518], [2.921, 7.39, 5.521], [2.921, 16.056, 5.521], [2.921, 24.722, 5.521], [0.67, 8.063, 5.5], [0.67, 16.729, 5.5], [0.67, 25.395, 5.5], [2.941, 4.934, 5.5], [2.941, 13.6, 5.5], [2.941, 22.266, 5.5], [1.836, 1.223, 6.586], [1.836, 9.889, 6.586], [1.836, 18.556, 6.586], [4.107, 3.11, 6.587], [4.107, 11.776, 6.587], [4.107, 20.442, 6.587], [1.848, 3.743, 6.371], [1.848, 12.409, 6.371], [1.848, 21.076, 6.371], [4.12, 0.589, 6.371], [4.12, 9.255, 6.371], [4.12, 17.921, 6.371], [0.726, 7.393, 7.738], [0.726, 16.059, 7.738], [0.726, 24.726, 7.738], [0.72, 4.866, 7.72], [0.72, 13.532, 7.72], [0.72, 22.198, 7.72], [2.997, 5.606, 7.738], [2.997, 14.272, 7.738], [2.997, 22.938, 7.738], [2.991, 8.133, 7.721], [2.991, 16.799, 7.721], [2.991, 25.466, 7.721], [4.168, 1.262, 8.835], [4.168, 9.928, 8.835], [4.168, 18.594, 8.835], [1.897, 3.072, 8.835], [1.897, 11.738, 8.835], [1.897, 20.404, 8.835], [4.168, 3.812, 8.835], [4.168, 12.478, 8.835], [4.168, 21.144, 8.835], [1.897, 0.522, 8.835], [1.897, 9.188, 8.835], [1.897, 17.854, 8.835], [0.788, 5.594, 10.01], [0.794, 14.26, 10.006], [0.788, 22.92, 10.006], [3.062, 7.404, 10.006], [3.07, 16.085, 10.012], [3.057, 24.742, 10.008], [0.792, 8.142, 10.008], [0.799, 16.816, 10.01], [0.785, 25.474, 10.007], [3.058, 4.859, 10.013], [3.067, 13.522, 10.002], [3.061, 22.185, 10.006], [1.958, 1.285, 11.09], [1.976, 9.954, 11.094], [1.979, 18.625, 11.1], [4.228, 3.045, 11.102], [4.25, 11.715, 11.078], [4.244, 20.374, 11.091], [1.962, 3.793, 11.12], [1.982, 12.466, 11.101], [1.978, 21.125, 11.115], [4.235, 0.534, 11.12], [4.254, 9.211, 11.115], [4.258, 17.875, 11.124], [3.115, 5.566, 12.286], [3.131, 14.245, 12.254], [3.109, 22.901, 12.265], [0.855, 7.433, 12.274], [0.865, 16.102, 12.275], [0.836, 24.752, 12.268], [3.135, 8.189, 12.24], [3.144, 16.846, 12.287], [3.11, 25.49, 12.279], [0.85, 4.821, 12.263], [0.861, 13.503, 12.28], [0.849, 22.164, 12.266], [4.304, 1.235, 13.42], [4.324, 9.94, 13.395], [4.349, 18.583, 13.436], [2.014, 3.059, 13.402], [2.066, 11.759, 13.365], [2.064, 20.435, 13.424], [4.3, 3.712, 13.29], [4.335, 12.399, 13.238], [4.335, 21.059, 13.238], [2.038, 0.598, 13.242], [2.065, 9.264, 13.282], [2.095, 17.96, 13.273], [6.656, 0.723, 15.34], [5.681, 5.595, 14.388], [6.369, 9.847, 15.388], [1.643, 14.377, 14.437], [6.869, 17.973, 15.393], [6.043, 23.091, 14.462], [8.442, 3.395, 15.384], [7.972, 7.412, 14.326], [4.574, 12.161, 15.359], [3.89, 15.88, 14.448], [4.514, 21.017, 15.328], [8.334, 24.626, 14.456], [4.372, 0.803, 16.613], [8.968, 5.437, 17.007], [9.027, 8.527, 16.495], [4.873, 14.414, 16.605], [4.709, 18.665, 16.482], [3.309, 23.074, 16.547], [6.12, 3.018, 16.513], [6.645, 6.943, 16.602], [7.941, 10.721, 17.133], [7.176, 15.743, 16.769], [6.829, 20.499, 16.541], [5.54, 24.389, 16.874], [5.991, 3.394, 18.989], [5.234, 7.727, 18.989], [4.477, 12.06, 18.989], [3.72, 16.394, 18.989], [7.505, 20.727, 18.989], [6.748, 25.06, 18.989], [7.868, 1.228, 18.989], [7.112, 5.561, 18.989], [6.354, 9.894, 18.989], [5.597, 14.227, 18.989], [4.84, 18.56, 18.989], [4.083, 22.893, 18.989], [3.72, 3.394, 20.414], [7.505, 7.727, 20.414], [6.748, 12.06, 20.414], [5.991, 16.394, 20.414], [5.234, 20.727, 20.414], [4.477, 25.06, 20.414], [5.597, 1.228, 20.414], [4.84, 5.561, 20.414], [4.083, 9.894, 20.414], [7.868, 14.227, 20.414], [7.112, 18.56, 20.414], [6.354, 22.893, 20.414], [6.37, 1.228, 22.771], [5.613, 5.561, 22.771], [4.856, 9.894, 22.771], [4.099, 14.227, 22.771], [7.884, 18.56, 22.771], [7.127, 22.893, 22.771], [7.49, 3.394, 22.771], [6.733, 7.727, 22.771], [5.976, 12.06, 22.771], [5.219, 16.394, 22.771], [4.462, 20.727, 22.771], [8.247, 25.06, 22.771], [4.099, 1.228, 24.196], [7.884, 5.561, 24.196], [7.127, 9.894, 24.196], [6.37, 14.227, 24.196], [5.613, 18.56, 24.196], [4.856, 22.893, 24.196], [5.219, 3.394, 24.196], [4.462, 7.727, 24.196], [8.247, 12.06, 24.196], [7.49, 16.394, 24.196], [6.733, 20.727, 24.196], [5.976, 25.06, 24.196]]}, "work_of_adhesion_is_capped": "The calculated work to part is larger than the metal's own work of cohesion, so the work of adhesion is the latter. The work to part is the interface's, and a margin of under about 0.1 J/m² doesn't settle which would break first.", "notes_on_the_results": {"warnings": ["The first layer's atoms have moved sideways against one another by 1.2 Å in rms, so that layer has turned or rearranged under the rest of the film, and the results are for that structure. In PET-MAD this placing takes 2.91 J/m² to part, against a median of 2.81 for all 16.", "Ga(010) is a costly face of α-Ga (1.32 J/m², against 0.75 for (100) by the same method), so it overstates how strongly gallium can hold."]}, "run_times": ["search of a film's placings with PET-MAD (168 atoms): 222 s on 16 vCPUs (AMD EPYC).", "r²SCAN+rVV10 relaxation of a slab, 6 runs (72 to 168 atoms): 74 to 964 s each on 16 vCPUs (AMD EPYC, Intel Xeon)."]}